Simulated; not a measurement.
{"material": "amorphous Ba₀.₆Al₀.₄O₀.₇₃N₀.₃₁ on GaN", "family": "amorphous insulators on GaN and silicon carbide", "design": {"channel": "GaN", "host": "Ba", "guest": "Al", "share": 0.4, "nitrogen": 0.3}, "what": "one cell of amorphous Ba₀.₆Al₀.₄O₀.₇₃N₀.₃₁", "formula": "Al20Ba30N16O36", "method": "Quenched from the melt with the learned potential PET-MAD, which also gave the vibrations, and relaxed with its cell in r²SCAN (our DFT code). The gap with vibrations is from one snapshot, so its difference from the gap at rest is noisy. A gap is at Γ. It passes over one filled level for every 20 anions, and up to as many empty ones that are spread over fewer than ten atoms. The optical permittivity is from r²SCAN in VASP.", "check_against_measurements": {"summary": "Barriers for holes were compared with 18 photoemission values from three groups, mostly of simple oxides on GaN. A change of insulator within one group's values was 0.63 eV off, against 1.03 eV for predicting no change, but among the metal oxides alone it was hardly better than predicting no change. Barriers for electrons failed the same check (1.6 eV off, no better than no change), and oxynitrides, the interface's own dipole and the other properties are unchecked.", "properties": {"barrier for holes": {"bar": "missed, with an error in a change of 0.63 eV, where 0.5 was allowed and predicting no change gives 1.03", "least_change_taken_as_resolved": "0.65 eV"}}, "failed": {"barrier for electrons": "an error in a change of 1.63 eV, against a bar of 0.50 and 1.60 for predicting no change"}}, "known_limit": "Against 12 measured cases on GaN and SiC, ten of this method's conduction edges were within about 0.8 eV, as often high as low. MgO's was about 3 eV too low, and that of an oxide of Al and Ti 1.5 eV too high. So a change in the barrier for electrons between insulators was no better than predicting none.", "caveats": ["By our own rule, a cell is partly crystallised if its cations' strongest Bragg peak is over half a perfect crystal's. Glassy ones have 0.15 to 0.4 of it, and some lie between.", "The hybrid's gaps of these glasses can miss those of real films by about 2 eV either way. Silica's is 9.9 eV against a measured 8.9 (Afanas'ev and Stesmans, 2000), and MgO's barriers on GaN are 2.3 eV for holes and 0.1 for electrons, against a measured 1.2 and 2.8 (Supardan and colleagues, 2019)."], "quench_ps": 13.8, "partly_crystallised": false, "gap_ev": {"r2scan": 1.463, "hse06": 2.105, "dielectric_dependent_pbe0": 2.893, "dielectric_dependent_pbe0_with_vibrations": 2.939}, "cations": {"Al": {"anions_around": 3.95, "median_bond_angstrom": 1.833}, "Ba": {"anions_around": 5.133, "median_bond_angstrom": 2.713}}, "largest_force_left_ev_angstrom": 0.048, "structure_from_learned_potential": {"lattice_angstrom": [[12.632, 0.0, 0.0], [0.0, 12.632, 0.0], [0.0, 0.0, 12.632]], "sites_fractional": [["O", 0.2649, 0.2542, 0.8663], ["O", 0.4767, 0.0239, 0.9138], ["Ba", 0.6381, 0.0952, 0.8102], ["O", 0.1449, 0.9394, 0.6032], ["Al", 0.0496, 0.3535, 0.6194], ["Ba", 0.8529, 0.079, 0.5885], ["N", 0.0869, 0.2342, 0.7072], ["Ba", 0.3777, 0.9564, 0.7499], ["O", 0.9925, 0.4634, 0.6986], ["N", 0.2637, 0.8092, 0.214], ["Al", 0.637, 0.8303, 0.2339], ["O", 0.9244, 0.8759, 0.5373], ["Ba", 0.0391, 0.5187, 0.2496], ["Ba", 0.8786, 0.0488, 0.9931], ["N", 0.1351, 0.515, 0.0637], ["Al", 0.0549, 0.9035, 0.4999], ["Al", 0.8234, 0.5006, 0.0196], ["Al", 0.0527, 0.7583, 0.8123], ["N", 0.7136, 0.4402, 0.5511], ["Al", 0.2636, 0.495, 0.1268], ["Ba", 0.3367, 0.9726, 0.302], ["Ba", 0.7794, 0.5584, 0.701], ["Ba", 0.5737, 0.868, 0.5039], ["Al", 0.2512, 0.8518, 0.5453], ["O", 0.9577, 0.6869, 0.7289], ["O", 0.9231, 0.4262, 0.0931], ["O", 0.5074, 0.3933, 0.6812], ["O", 0.6013, 0.6917, 0.2299], ["N", 0.9202, 0.5398, 0.9144], ["N", 0.468, 0.12, 0.6496], ["Ba", 0.4076, 0.1961, 0.9958], ["N", 0.1379, 0.6317, 0.8138], ["N", 0.6732, 0.9887, 0.6262], ["Al", 0.2568, 0.7291, 0.7789], ["N", 0.3538, 0.9501, 0.5075], ["Ba", 0.1384, 0.2622, 0.0945], ["O", 0.5156, 0.4913, 0.3406], ["O", 0.0324, 0.022, 0.4226], ["O", 0.1722, 0.8385, 0.815], ["N", 0.7115, 0.8291, 0.1054], ["Ba", 0.5252, 0.4397, 0.1349], ["Al", 0.7884, 0.3202, 0.5123], ["Al", 0.1259, 0.2429, 0.8465], ["Al", 0.4427, 0.6248, 0.9497], ["N", 0.2954, 0.7419, 0.6361], ["O", 0.65, 0.6973, 0.6068], ["O", 0.0702, 0.3584, 0.9134], ["Ba", 0.058, 0.0066, 0.7833], ["O", 0.3164, 0.3656, 0.1091], ["Al", 0.664, 0.6883, 0.1006], ["Ba", 0.1614, 0.1324, 0.5304], ["O", 0.7551, 0.2106, 0.9542], ["O", 0.3423, 0.1886, 0.4597], ["Ba", 0.7806, 0.2842, 0.1668], ["Ba", 0.2008, 0.7342, 0.0333], ["O", 0.9725, 0.8401, 0.8918], ["N", 0.3717, 0.723, 0.8715], ["Ba", 0.9053, 0.7486, 0.0536], ["Ba", 0.5557, 0.3065, 0.4026], ["Al", 0.4155, 0.0821, 0.5172], ["O", 0.5399, 0.3123, 0.9195], ["O", 0.7785, 0.2868, 0.3761], ["Ba", 0.1286, 0.6093, 0.5732], ["Al", 0.6016, 0.1089, 0.581], ["O", 0.2491, 0.5361, 0.2595], ["O", 0.0301, 0.752, 0.229], ["Ba", 0.9621, 0.1996, 0.3495], ["O", 0.7044, 0.8662, 0.3489], ["Al", 0.6457, 0.3536, 0.65], ["Ba", 0.8916, 0.2819, 0.7956], ["O", 0.4696, 0.5168, 0.8622], ["Ba", 0.8939, 0.8988, 0.3119], ["O", 0.0642, 0.1453, 0.931], ["O", 0.3594, 0.5784, 0.0583], ["O", 0.9238, 0.2988, 0.5552], ["Ba", 0.8026, 0.8356, 0.6892], ["Ba", 0.6491, 0.0729, 0.2713], ["O", 0.5208, 0.9117, 0.2307], ["N", 0.6907, 0.2267, 0.5902], ["Al", 0.0211, 0.4638, 0.9937], ["N", 0.1486, 0.8059, 0.4367], ["Ba", 0.2634, 0.3638, 0.3704], ["O", 0.8584, 0.057, 0.7857], ["O", 0.0912, 0.3186, 0.2714], ["O", 0.5441, 0.0846, 0.4485], ["O", 0.5797, 0.2549, 0.2046], ["O", 0.8582, 0.09, 0.202], ["Ba", 0.4739, 0.6335, 0.6763], ["Al", 0.6823, 0.3239, 0.925], ["Ba", 0.3358, 0.2853, 0.6656], ["Al", 0.149, 0.7867, 0.2935], ["O", 0.7743, 0.6038, 0.0977], ["Al", 0.0047, 0.5647, 0.7951], ["Ba", 0.2529, 0.4688, 0.8814], ["O", 0.7115, 0.4183, 0.0205], ["N", 0.6881, 0.3847, 0.7914], ["Ba", 0.3986, 0.6652, 0.289], ["Ba", 0.6755, 0.5869, 0.4104], ["Al", 0.5428, 0.4101, 0.8167], ["O", 0.5615, 0.66, 0.0116], ["Ba", 0.4968, 0.8674, 0.0253], ["N", 0.162, 0.3999, 0.5398]]}, "structure_after_r2scan": {"lattice_angstrom": [[12.527, -0.085, 0.149], [-0.085, 12.78, 0.046], [0.149, 0.046, 12.507]], "sites_fractional": [["O", 0.2618, 0.261, 0.8708], ["O", 0.4659, 0.0233, 0.9176], ["Ba", 0.6359, 0.0963, 0.8189], ["O", 0.1736, 0.9551, 0.5961], ["Al", 0.0532, 0.3554, 0.6199], ["Ba", 0.8523, 0.0752, 0.5941], ["N", 0.0873, 0.2359, 0.7072], ["Ba", 0.3815, 0.9479, 0.7408], ["O", 0.9893, 0.4617, 0.6962], ["N", 0.269, 0.8169, 0.2101], ["Al", 0.6491, 0.8382, 0.2244], ["O", 0.958, 0.8922, 0.6147], ["Ba", 0.0383, 0.5187, 0.2553], ["Ba", 0.8826, 0.0482, 0.9951], ["N", 0.1345, 0.5109, 0.0608], ["Al", 0.0615, 0.9098, 0.5193], ["Al", 0.8189, 0.501, 0.0232], ["Al", 0.047, 0.7569, 0.8012], ["N", 0.7163, 0.4353, 0.5512], ["Al", 0.2619, 0.4959, 0.127], ["Ba", 0.3516, 0.9831, 0.2872], ["Ba", 0.768, 0.5653, 0.6962], ["Ba", 0.5861, 0.8632, 0.4986], ["Al", 0.2609, 0.8529, 0.5331], ["O", 0.9471, 0.6815, 0.7274], ["O", 0.9187, 0.4308, 0.0998], ["O", 0.506, 0.3875, 0.6846], ["O", 0.602, 0.703, 0.229], ["N", 0.9174, 0.5377, 0.916], ["N", 0.457, 0.1154, 0.6418], ["Ba", 0.3972, 0.1909, 0.0025], ["N", 0.1318, 0.632, 0.8042], ["N", 0.6669, 0.9859, 0.6368], ["Al", 0.2527, 0.7272, 0.7717], ["N", 0.3742, 0.9363, 0.4835], ["Ba", 0.1334, 0.2676, 0.0961], ["O", 0.5009, 0.4868, 0.3436], ["O", 0.0162, 0.0183, 0.4395], ["O", 0.1693, 0.8354, 0.8084], ["N", 0.7186, 0.8285, 0.091], ["Ba", 0.5199, 0.4367, 0.1356], ["Al", 0.7894, 0.3161, 0.5149], ["Al", 0.123, 0.2433, 0.8485], ["Al", 0.442, 0.6244, 0.9457], ["N", 0.2932, 0.7413, 0.6266], ["O", 0.6311, 0.679, 0.5859], ["O", 0.062, 0.3558, 0.915], ["Ba", 0.0632, 0.0045, 0.7773], ["O", 0.3144, 0.3673, 0.119], ["Al", 0.6624, 0.692, 0.0955], ["Ba", 0.1594, 0.144, 0.5231], ["O", 0.752, 0.2119, 0.9579], ["O", 0.345, 0.1749, 0.4412], ["Ba", 0.7834, 0.2844, 0.1662], ["Ba", 0.1997, 0.7286, 0.0314], ["O", 0.9663, 0.836, 0.885], ["N", 0.3654, 0.7151, 0.8655], ["Ba", 0.9092, 0.742, 0.0537], ["Ba", 0.5544, 0.3007, 0.4072], ["Al", 0.4191, 0.0739, 0.5054], ["O", 0.5342, 0.3098, 0.9262], ["O", 0.7783, 0.2797, 0.3785], ["Ba", 0.1259, 0.6112, 0.5682], ["Al", 0.5992, 0.105, 0.5857], ["O", 0.2437, 0.5419, 0.2589], ["O", 0.0358, 0.7537, 0.2258], ["Ba", 0.962, 0.2023, 0.3542], ["O", 0.7218, 0.8783, 0.3354], ["Al", 0.6464, 0.3512, 0.6543], ["Ba", 0.8873, 0.2849, 0.7936], ["O", 0.4688, 0.5142, 0.8633], ["Ba", 0.9122, 0.9122, 0.2962], ["O", 0.0655, 0.1425, 0.9328], ["O", 0.3595, 0.5792, 0.0589], ["O", 0.9275, 0.2972, 0.5538], ["Ba", 0.8037, 0.8496, 0.7392], ["Ba", 0.6571, 0.0775, 0.2703], ["O", 0.5351, 0.9212, 0.2217], ["N", 0.6896, 0.2236, 0.5994], ["Al", 0.0168, 0.4628, 0.9943], ["N", 0.1422, 0.8131, 0.4384], ["Ba", 0.2754, 0.3709, 0.3668], ["O", 0.8521, 0.0485, 0.7953], ["O", 0.0933, 0.3239, 0.2779], ["O", 0.5558, 0.085, 0.4481], ["O", 0.5801, 0.2581, 0.2077], ["O", 0.8712, 0.0938, 0.2023], ["Ba", 0.4594, 0.616, 0.665], ["Al", 0.6781, 0.3232, 0.9301], ["Ba", 0.3345, 0.2785, 0.6675], ["Al", 0.1519, 0.7931, 0.2932], ["O", 0.7673, 0.603, 0.0993], ["Al", 0.9981, 0.5635, 0.7917], ["Ba", 0.2498, 0.4721, 0.8752], ["O", 0.7083, 0.4159, 0.0255], ["N", 0.6855, 0.3848, 0.7954], ["Ba", 0.3979, 0.6709, 0.2869], ["Ba", 0.666, 0.5787, 0.4076], ["Al", 0.5396, 0.4066, 0.8209], ["O", 0.5607, 0.6651, 0.0056], ["Ba", 0.4887, 0.866, 0.0268], ["N", 0.1712, 0.402, 0.5422]]}, "run_times": ["r²SCAN and HSE06 on the channel's crystal in our DFT code (4 atoms): 11 s on 16 vCPUs (Intel Xeon).", "melt, quench and vibrations of the glass with PET-MAD, 6 runs (102 atoms): 1,482 to 1,594 s each on 4 vCPUs (AMD EPYC).", "r²SCAN relaxation of the glass in our DFT code, 6 runs (102 atoms): 341 to 949 s each on 16 vCPUs (Intel Xeon).", "levels of the glass in our DFT code, once with HSE06 and twice with dielectric-dependent PBE0, 6 runs (102 atoms): 366 to 526 s each on 16 vCPUs (Intel Xeon).", "melt and quench of the insulator on the channel with PET-MAD, 10 runs (288 atoms): 949 to 1,962 s each on 16 vCPUs (AMD EPYC, Intel Xeon).", "r²SCAN relaxation of the stack in our DFT code, 10 runs (378 atoms): 636 to 1,596 s each on 16 vCPUs (Intel Xeon)."]}